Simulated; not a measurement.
{"formula": "Cr4SnSe8", "space_group": "F-43m", "property": "relaxed structure and formation energy", "method": {"name": "r²SCAN", "program": "dft", "known_error": "On magnetic metals in our tests, it missed measured formation enthalpies by 0.08 eV per atom and volumes by 2% on average. Its competing phases and elements may have used any of our builds. Put on one zero, their energies agreed within 0.13 meV per atom in nine of ten, but about one magnetic run in fifty ended in another state."}, "notes": ["A learned potential took the relaxation's first steps, and DFT finished it. No distortion of lower symmetry was looked for, except any that an order of spins or orbitals brings, so the crystal may be unstable against one.", "The values with spin–orbit coupling rest on a further run, with no atom moved and the spins started along c. All the others leave it out.", "The hull is built from a list of measured and predicted phases of these elements, in the same method. Most of those were relaxed by a learned potential and then loosely by DFT, which in a few left the potential's cell as it was.", "In our tests the cohesive energies of 22 transition metals missed by 0.4 eV per atom on average, and a compound carries its elements' errors in proportion.", "A label such as Se1 counts that element's sites, in the structure's order.", "The formation energy is relative to antiferromagnetic bcc Cr, grey Sn and trigonal Se.", "Without a U, r²SCAN can turn an insulating sulfide or selenide with moments into a metal, as r²SCAN did GaV₄S₈ in our tests, though most such metals had no gap in HSE06 either.", "r²SCAN can give a metal moments that are too large, or that the real one lacks, and can choose the wrong order."], "caution": "Some of these results are doubtful; see the notes after them.", "structure": {"cell": {"a": 10.675}, "sites": [["Cr", "16e", 0.3836, 0.3836, 0.3836], ["Sn", "4a", 0, 0, 0], ["Se", "16e", 0.1392, 0.1392, 0.1392], ["Se", "16e", 0.6156, 0.6156, 0.6156]], "relaxed_in": "r²SCAN", "before_relaxation": {"source": "a calculated one, made by putting other elements into a structure from the Materials Project or the Crystallography Open Database and relaxing it with the learned potential PET-OMat", "space_group": "F-43m", "cell": {"a": 10.723}, "sites": [["Cr", "16e", 0.3838, 0.3838, 0.3838], ["Sn", "4a", 0, 0, 0], ["Se", "16e", 0.1421, 0.1421, 0.1421], ["Se", "16e", 0.6152, 0.6152, 0.6152]]}}, "values": {"formation_energy_eV_per_atom": -0.735, "energy_above_hull_meV_per_atom": 5, "cohesive_energy_eV_per_atom": 3.61, "band_gap_eV": 0.0, "states_at_fermi_level_per_eV_per_atom": null, "unenhanced_sommerfeld_coefficient_mJ_per_K2_per_mol_of_atoms": null, "density_g_per_cm3": 5.23, "volume_Å3_per_atom": 23.39, "magnetic_order": "ferromagnetic", "kind_of_order_is_decided_in_this_method": false, "net_moment_μB_per_formula_unit": 11.93, "formation_energy_with_spin_orbit_eV_per_atom": -0.733, "band_gap_with_spin_orbit_eV": 0.0, "states_at_fermi_level_with_spin_orbit_per_eV_per_atom": null, "dimensions_of_bonding": 3, "is_polar": false, "nearest_neighbours_Å": {"Cr–Se": 2.48, "Sn–Se": 2.57}, "neighbours": {"Cr": "6 Se (3 at 2.48 and 3 at 2.63 Å) [CrSe₆ octahedron, angles 79 to 96°]", "Sn": "4 Se at 2.57 Å [SnSe₄ tetrahedron]", "Se1": "1 Sn at 2.57 Å and 3 Cr at 2.63 Å", "Se2": "3 Cr at 2.48 Å"}, "shortest_distances_of_other_pairs_Å": {"Cr–Cr": 3.51}, "lowest_mixture_of_other_formulas": [{"formula": "Cr2Se3", "space_group": "R-3", "share_of_atoms": 0.769, "formation_energy_eV_per_atom": -0.834, "structure_is_from": "the Materials Project"}, {"formula": "SnSe2", "space_group": "P-3m1", "share_of_atoms": 0.231, "formation_energy_eV_per_atom": -0.426, "structure_is_from": "the Materials Project"}], "energy_above_that_mixture_meV_per_atom": 5}, "notes_on_the_results": {"notes": ["Through its 6 Se, Cr shares edges with 6 Cr, and corners with 3 Sn. Through its 4 Se, Sn shares corners with 12 Cr.", "Another structure of this formula, one from Alexandria in space group R-3m, lies 58 meV per atom above the crystal.", "The magnetic order is undecided, since the lowest states are too close to rank with confidence.", "It has no gap, as the valence and conduction bands overlap, by at least 0.25 eV.", "With spin–orbit coupling it has no gap, as the valence and conduction bands, of both spins together, overlap by at least 0.02 eV. Without it there is none, as they overlap by at least 0.03 eV. The two overlaps come from different k-points, so a change in them needn't all be the coupling's.", "No value is given for the states at the Fermi level or the Sommerfeld coefficient, since the states vary too steeply with energy there for an average to describe them."]}, "run_times": {"relaxation_and_ground_state": ["r²SCAN single point, 4 runs (13 atoms): from 13 s (6×6×6 k-mesh, light settings) to 39 s (7×7×7 k-mesh, spin-polarised) on 4 vCPUs (AMD EPYC), summing to 89 s.", "r²SCAN single point, 8 runs (spin-polarised): from 16 s (13 atoms, 6×6×6 k-mesh, light settings) to 57 s (26 atoms, 216 k-points) on 16 vCPUs (AMD EPYC), summing to 3.9 min.", "r²SCAN relaxation (13 atoms, 5×5×5 k-mesh, spin-polarised, 6 steps): 22 s on 16 vCPUs (AMD EPYC).", "r²SCAN single point with band energies, 4 runs (13 atoms, 432 k-points, spin-polarised): from 19 s (bands at 2 k-points) to 61 s (bands at 110 k-points) on 16 vCPUs (AMD EPYC), summing to 2.2 min.", "r²SCAN single point with density of states (13 atoms, 4×4×4 k-mesh, 8×8×8 k-mesh for the density of states, spin-polarised): 15 s on 16 vCPUs (AMD EPYC).", "r²SCAN+SOC single point with density of states (13 atoms, 4×4×4 k-mesh, 8×8×8 k-mesh for the density of states): 3.6 min on 16 vCPUs (AMD EPYC).", "r²SCAN+SOC single point with band energies (13 atoms, 4×4×4 k-mesh, bands at 14 k-points): 1.9 min on 16 vCPUs (AMD EPYC).", "Together these used 3.4 vCPU-hours."]}}